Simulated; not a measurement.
{"formula": "Cs2AgAuCl6", "space_group": "I4/mmm", "property": "vacancy", "of": {"defect": "Au vacancy", "charge": 0}, "method": {"name": "r²SCAN+rVV10 supercell, relaxed in a fixed cell", "program": "dft", "known_error": "In 25 pure metals the vacancy's energy was 0.3 eV from the measured one on average and up to 1.1 eV off, and five vacancies other than O's in compounds with a gap were 0.2 to 1.1 eV too low; no alloy or metallic compound was checked, and of magnetic compounds only two oxides, whose O vacancies were 0.3 and 0.9 eV too high."}, "notes": ["It is in a supercell of 60 atoms that repeats every 12.6 Å.", "In the compound the chemical potential of Au is at most its element's, and wherever it is lower, the vacancy costs less by as much.", "Only the neutral defect was calculated, though in a crystal with a gap a charged one may cost less.", "The values leave out spin–orbit coupling.", "The remaining notes are on the crystal's structure and ground state.", "r²SCAN+rVV10 puts Cu's and Ag's filled d levels too high, so such a compound's gap is typically 1 to 2 eV too narrow, and can close."], "caution": "Some of these results are doubtful; see the notes after them.", "values": {"formation_energy_with_its_atom_put_in_its_element_eV": 1.99, "the_same_with_no_atom_moved_eV": 3.0, "element_as": "fcc Au (space group Fm-3m)", "change_of_net_moment_muB": null}, "structure": {"cell": {"a": 7.199, "c": 10.977}, "sites": [["Cs", "4d", 0, 0.5, 0.25], ["Ag", "2a", 0, 0, 0], ["Au", "2b", 0, 0, 0.5], ["Cl", "4e", 0, 0, 0.2188], ["Cl", "8h", 0.2698, 0.2698, 0]], "relaxed_in": "r²SCAN+rVV10", "starting_structure": "a measured one from the Crystallography Open Database"}, "ground_state": {"method": "r²SCAN+rVV10", "program": "dft", "energy_above_hull_meV_per_atom": 0, "magnetic_order": "none"}, "notes_on_the_results": {"notes": ["Relaxing moves the nearest atoms: 4 Cl by 0.22 to 0.39 Å outwards.", "It has no moment in this cell, where both spins share an odd number of electrons equally, though a lone vacancy would have at least one unpaired. The crystal's gap in r²SCAN+rVV10 is 0.48 eV, and the vacancy leaves 3.0 holes in the valence band or near it. Electrons or holes crowd the band of so small a cell, and an estimate of that, 0.13 eV, has been taken off the energy. Even so, the vacancy's energy can lie 0.5 eV from a lone one's.", "Many real oxides, nitrides and halides trap a hole on one or two anions beside a cation's vacancy, and a functional without exact exchange tends to spread it. So such a vacancy's empty levels may lie much deeper in the gap, and nothing here shows that it is a shallow acceptor.", "A learned potential (PET-OMat) gave DFT its first guess. It also pushed the atoms around this vacancy to look for other minima, and the lowest that it reached in that way led DFT to a higher form. From the undistorted crystal, DFT reached the same energy. Two further starting structures for DFT had a new bond between two of the vacancy's anions, or one anion moved into the empty site. Those gave no clearly lower form. Also relaxed: the same site from a pushed guess, 0.36 eV higher (its largest move is Cl's 1.76 Å and its shortest new contact is Cl–Cl at 2.35 Å).", "The remaining notes are on the crystal's structure and ground state.", "Its volume ends 5% smaller than in the measured structure from which it began, which is beyond the usual error.", "Learned potentials relaxed some other structures of this formula and put them higher, and DFT didn't calculate them, so one may still be lower."]}, "run_times": {"this_property": ["The learned potential PET-OMat, relaxations of a supercell with a vacancy (59 atoms, 1 defect position): 44 s on 16 vCPUs (AMD EPYC).", "r²SCAN+rVV10 relaxation in a fixed cell, 11 runs (8 k-points): from 36 s (60 atoms, 5 steps) to 88 s (59 atoms, spin-polarised, 5 steps) on 16 vCPUs (AMD EPYC), summing to 11 min.", "r²SCAN+rVV10 single point, 12 runs (59 atoms, spin-polarised): from 43 s (8 k-points) to 1.9 min (3×3×3 k-mesh) on 16 vCPUs, summing to 12 min.", "r²SCAN+rVV10 single point, 2 runs (10 atoms): 14 s (48 k-points) and 31 s (162 k-points) on 4 vCPUs (AMD EPYC).", "Together these used 6.4 vCPU-hours.", "Its runs, timed or not, include those on the perfect crystal, but not any shared ones behind its element's energy."]}}